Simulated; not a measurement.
{"formula": "EuCu2SiS4", "space_group": "I-42m", "property": "relaxed structure and formation energy", "method": {"name": "r²SCAN", "program": "dft", "known_error": "On compounds other than oxides and halides in our tests, it missed measured formation enthalpies by 0.06 eV per atom and volumes by 1.6% on average. Its competing phases and elements may have used any of our builds. Put on one zero, their energies agreed within 0.13 meV per atom in nine of ten, but about one magnetic run in fifty ended in another state."}, "notes": ["A learned potential took the relaxation's first steps, and DFT finished it. No distortion of lower symmetry was looked for, except any that an order of spins or orbitals brings, so the crystal may be unstable against one.", "The hull is built from a list of measured and predicted phases of these elements, in the same method. Most of those were relaxed by a learned potential and then loosely by DFT, which in a few left the potential's cell as it was.", "In our tests the cohesive energies of 22 transition metals missed by 0.4 eV per atom on average, and a compound carries its elements' errors in proportion.", "Our list of phases has no other structure of this formula, so none was compared.", "r²SCAN can make the volume of a compound of divalent Eu 5% too small.", "r²SCAN can choose the wrong magnetic order, or give one to a crystal that really has none."], "caution": "Some of these results are doubtful; see the notes after them.", "structure": {"cell": {"a": 6.195, "c": 8.073}, "sites": [["Eu", "2a", 0, 0, 0], ["Cu", "4d", 0, 0.5, 0.25], ["Si", "2b", 0, 0, 0.5], ["S", "8i", 0.1968, 0.1968, 0.3461]], "relaxed_in": "r²SCAN", "before_relaxation": {"source": "a calculated one from the Alexandria database", "space_group": "I-42m", "cell": {"a": 6.192, "c": 8.25}, "sites": [["Eu", "2a", 0, 0, 0], ["Cu", "4d", 0, 0.5, 0.25], ["Si", "2b", 0, 0, 0.5], ["S", "8i", 0.1977, 0.1977, 0.3477]]}}, "values": {"formation_energy_eV_per_atom": -1.019, "energy_above_hull_meV_per_atom": 28, "cohesive_energy_eV_per_atom": 4.33, "band_gap_eV": 0.76, "gap_is_direct": false, "least_direct_gap_eV": 0.8, "density_g_per_cm3": 4.67, "volume_Å3_per_atom": 19.37, "magnetic_order": "ferromagnetic", "kind_of_order_is_decided_in_this_method": false, "net_moment_μB_per_formula_unit": 7.0, "dimensions_of_bonding": 3, "is_polar": false, "nearest_neighbours_Å": {"Si–S": 2.12, "Cu–S": 2.37, "Eu–S": 2.93}, "neighbours": {"Eu": "8 S (4 at 2.93 and 4 at 3.28 Å) [distorted EuS₈ triangular dodecahedron]", "Cu": "4 S at 2.37 Å [CuS₄, with angles of 96 and 142°]", "Si": "4 S at 2.12 Å [SiS₄ tetrahedron]", "S": "1 Si at 2.12 Å, 2 Cu at 2.37 Å and 2 Eu at 2.93 and 3.28 Å"}, "shortest_distances_of_other_pairs_Å": {"Eu–Cu": 3.7, "Cu–Si": 3.7}, "lowest_mixture_of_other_formulas": [{"formula": "Cu5Si2S7", "space_group": "C2", "share_of_atoms": 0.525, "formation_energy_eV_per_atom": -0.55, "structure_is_by_analogy": true}, {"formula": "Eu2SiS4", "space_group": "P2_1/m", "share_of_atoms": 0.35, "formation_energy_eV_per_atom": -1.773, "structure_is_from": "the Materials Project"}, {"formula": "Eu2CuS3", "space_group": "Pnma", "share_of_atoms": 0.075, "formation_energy_eV_per_atom": -1.831, "structure_is_by_analogy": true}, {"formula": "Cu", "share_of_atoms": 0.05}], "energy_above_that_mixture_meV_per_atom": 28}, "measured": ["Measured on EuCu2SiS4 (P3121): band gap 2.36 eV."], "notes_on_the_results": {"notes": ["Another state ties with parallel spins, which are shown by convention.", "The lowest orders that were compared lie within 1 meV per magnetic atom of each other, so in this method the crystal would order only below about 10 K, if at all, unless other pairs of spins couple more strongly.", "Through its 8 S, Eu shares edges with 8 Cu and 2 Si, and corners with 8 Eu and 4 Si. Through its 4 S, Cu shares edges with 4 Eu, and corners with 4 Cu (Cu–S–Cu 135°) and 4 Si. Through its 4 S, Si shares edges with 2 Eu, and corners with 4 Eu and 8 Cu.", "The formation energy is relative to distorted bcc Eu (antiferromagnetic in r²SCAN), fcc Cu, diamond Si and orthorhombic S₈.", "The Cu₅Si₂S₇ in the mixture lies 8 meV per atom below a measured form, which is in space group Cc (COD 2107232).", "The magnetic order is undecided, since the lowest states are too close to rank with confidence.", "The gap depends on the order: in r²SCAN and on the same k-points, another state, with opposed spins and no net moment, has a gap that is 0.08 eV wider.", "The band gap is indirect, from Γ to the zone-boundary point k = (0, 0, 1). Both edges of the gap belong to the majority spin. The least direct gap within one spin lies at the zone-boundary point k = (0, 0, 1). r²SCAN puts europium's filled 4f states too high, so the real gap may be much wider than r²SCAN's. Here k is in the reciprocal axes of the conventional cell."]}, "run_times": {"relaxation_and_ground_state": ["The learned potential PET-OMat, first guess at the structure, which DFT may not use (8 atoms): 9 s on 4 vCPUs (AMD EPYC).", "r²SCAN single point, 8 runs (spin-polarised): from 10 s (8 atoms, 4×4×4 k-mesh, light settings) to 30 s (16 atoms, 32 k-points, light settings) on 4 vCPUs (Intel Xeon), summing to 3.0 min.", "r²SCAN single point (16 atoms, 180 k-points, spin-polarised): 31 s on 16 vCPUs (Intel Xeon).", "r²SCAN relaxation (8 atoms, 75 k-points, spin-polarised, 5 steps): 31 s on 4 vCPUs (Intel Xeon).", "r²SCAN single point with band energies (8 atoms, 360 k-points, bands at 94 k-points, spin-polarised): 18 s on 16 vCPUs (Intel Xeon).", "r²SCAN single point with band energies, 2 runs (8 atoms, 360 k-points, spin-polarised): 36 s (bands at 10 k-points) and 54 s (bands at 29 k-points) on 4 vCPUs (Intel Xeon).", "Together these used 34 vCPU-minutes."]}}